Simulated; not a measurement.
{"material": "amorphous Ge₁₇In₆Ga₅Te₇₂", "family": "selector and phase-change alloys", "design": {"base": "Te", "second": "Ga", "second_percent": 5, "third": "In", "third_percent": 6, "fourth": "Ge", "fourth_percent": 17}, "nominal_atomic_percent": {"Ga": 5.0, "Ge": 17.0, "In": 6.0, "Te": 72.0}, "method": "One cell of this glass, which learned potentials quenched from the melt and DFT then relaxed. One cell's values scatter about the glass's. The melts were cooled under a load, which was chosen to bring six trial glasses near their measured densities. So fast a quench leaves more disorder than a real glass has, and the composition may really crystallise or unmix. VASP then calculated the cells in r²SCAN+rVV10 at one k-point, without spin. A cell counts as relaxed if no force is over 0.15 eV/Å. A learned potential proposes how the ions follow a strain or a field, and directions in which it slides are pinned. That can leave one cell's modulus a fifth too high. The moduli are Voigt's averages, an upper bound. Neighbours are counted within 0.4 Å of the sum of their covalent radii but not across four-membered rings, and their means are over the atoms. The mean bond length averages each kind of bond's median. The formation energy is from the elements' crystals and molecules, whose runs had their own cutoff and k-meshes, with no correction. The electrons' responses are plain r²SCAN's. The spectrum is of independent electrons on a finer mesh, with the empty bands raised by HSE06's shift. Tauc's line is fitted where α is 100,000 to 400,000 per cm. The index is at 1550 nm, from that spectrum alone. The index leaves out the defects' absorption, below the Tauc gap or under 0.25 eV in r²SCAN. A nearly gapless cell's index can be a fifth from the others'.", "check_against_measurements": {"summary": "Against measurements on chalcogenide films and glasses, this method's mean error, and its root-mean-square error in a change, were: density 3% low and 4% (32 cases, and 1 with no value); Young's modulus 14% low and 20% (32 cases); index 7% high and 11% (18 cases); dielectric constant κ 4% high and 24% (8 cases, and 2 with no value); Tauc gap 22% low and 29% (27 cases). Over amorphous materials of all sorts, they were 1% high and 2% for 50 bond lengths, and 1% high and 13% for 53 coordination numbers. Between like materials the Tauc gap did no better than predicting no change. There were too few cases to judge dielectric constant κ. No formation energy or thermal conductivity was compared.", "properties": {"density": {"bar": "met", "least_change_taken_as_resolved": "10%"}, "Young's modulus": {"bar": "missed, with an error in a change of 20%, against a bar of 13% and 44% for predicting no change", "least_change_taken_as_resolved": "22%"}, "refractive index": {"bar": "missed, with an error in a change of 11%, against a bar of 3.5% and 22% for predicting no change", "least_change_taken_as_resolved": "13%"}, "mean bond length": {"bar": "missed, with an error in a change of 2.7% among films, against a bar of 2% and 22% for predicting no change", "least_change_taken_as_resolved": "4%"}, "mean coordination number": {"bar": "missed, with an error in a change of 13% (15% among films), against a bar of 10% and 69% for predicting no change", "least_change_taken_as_resolved": "17%"}}, "failed": {"Tauc gap, between like materials": "an error in a change of 29%, against a bar of 9% and 24% for predicting no change"}}, "atoms_in_the_cell": {"Ga": 5, "Ge": 17, "In": 5, "Te": 71}, "density_g_per_cm3": 5.475, "youngs_modulus_gpa": 22.844, "mean_coordination": 2.735, "mean_bond_length_angstrom": 2.712, "formation_energy_ev_per_atom": -0.024, "refractive_index": 4.233, "tauc_gap_ev": 0.589, "bulk_modulus_gpa": 17.821, "shear_modulus_gpa": 8.879, "hse06_gap_between_levels_at_gamma_ev": 0.874, "failures": ["It gave no response to a field. Its ε∞ was very uneven or far too large, as a level in the gap can make it, and is left out."], "structure_from_the_learned_potential": {"cubic_cell_side_angstrom": 14.969, "positions_angstrom": {"Ga": [[14.148, 4.584, 11.107], [12.982, 13.634, 9.373], [11.824, 4.764, 7.98], [7.199, 12.298, 0.933], [0.946, 7.776, 4.424]], "Ge": [[8.059, 13.279, 4.336], [5.399, 11.019, 13.425], [7.109, 4.576, 4.186], [14.636, 4.64, 4.187], [4.244, 3.139, 12.297], [14.7, 10.232, 13.123], [3.734, 9.562, 6.678], [11.082, 13.236, 6.149], [2.121, 1.799, 2.571], [12.575, 6.883, 14.396], [3.864, 6.505, 8.514], [11.655, 9.798, 11.133], [6.167, 14.601, 12.37], [8.947, 0.464, 9.198], [10.618, 14.706, 12.187], [8.017, 6.461, 8.172], [13.057, 7.796, 10.521]], "In": [[8.607, 8.267, 14.055], [5.013, 0.4, 6.07], [1.957, 12.688, 11.797], [5.446, 5.376, 0.716], [0.365, 7.067, 7.849]], "Te": [[8.487, 8.837, 7.108], [8.036, 2.18, 3.539], [13.631, 0.501, 1.142], [10.747, 8.237, 1.012], [2.934, 2.215, 6.452], [7.383, 4.341, 6.779], [13.036, 11.457, 6.302], [12.798, 2.579, 14.132], [8.998, 13.239, 10.81], [5.618, 11.504, 6.53], [8.041, 11.118, 13.691], [3.911, 10.276, 3.814], [8.59, 6.42, 3.062], [8.588, 5.502, 13.265], [10.016, 2.052, 11.164], [2.37, 12.811, 3.982], [13.719, 10.48, 2.076], [7.9, 4.106, 0.544], [11.601, 0.287, 7.751], [4.619, 12.353, 0.518], [1.232, 11.903, 14.394], [3.901, 0.819, 13.389], [4.873, 12.398, 11.293], [11.897, 5.878, 11.949], [6.008, 0.939, 10.005], [5.022, 13.973, 3.568], [9.359, 8.606, 11.168], [0.044, 7.867, 14.353], [2.339, 8.519, 2.389], [1.284, 0.387, 0.52], [4.226, 13.397, 7.938], [1.585, 5.514, 5.819], [4.591, 4.847, 3.356], [6.176, 6.678, 10.11], [13.19, 14.463, 11.821], [4.593, 3.852, 8.36], [12.334, 4.713, 0.934], [4.88, 7.302, 6.174], [4.746, 1.916, 2.722], [1.668, 14.905, 10.121], [7.927, 14.799, 0.611], [13.747, 3.299, 8.912], [1.182, 0.621, 4.7], [3.455, 5.115, 13.803], [8.75, 12.214, 6.786], [0.3, 3.324, 13.114], [1.02, 9.536, 6.448], [11.059, 4.121, 5.585], [3.485, 9.595, 9.451], [11.534, 11.383, 9.029], [7.833, 10.848, 2.988], [12.164, 10.83, 13.427], [10.518, 14.369, 14.811], [2.566, 3.587, 10.322], [1.152, 4.185, 2.09], [13.519, 6.954, 3.72], [10.727, 13.847, 3.631], [10.001, 7.548, 5.219], [0.307, 10.659, 10.602], [14.173, 12.532, 3.785], [6.068, 8.172, 0.682], [10.765, 10.96, 2.34], [0.622, 6.855, 10.684], [4.522, 8.572, 13.34], [6.23, 9.464, 9.8], [13.234, 2.583, 4.955], [9.693, 4.909, 9.502], [7.828, 0.995, 6.063], [0.333, 13.4, 8.183], [6.763, 3.138, 11.544], [12.479, 7.414, 7.959]]}}, "structure_relaxed_by_dft": {"cubic_cell_side_angstrom": 15.04, "positions_angstrom": {"Ga": [[14.144, 4.513, 11.286], [12.978, 13.511, 9.595], [11.845, 4.932, 7.892], [7.422, 12.339, 0.762], [0.856, 7.935, 4.676]], "Ge": [[8.108, 13.943, 4.378], [5.574, 10.99, 13.332], [7.082, 5.013, 4.179], [14.77, 4.671, 4.234], [4.444, 3.198, 12.354], [14.819, 9.962, 13.399], [3.627, 9.774, 6.091], [11.12, 13.603, 6.242], [2.138, 1.907, 2.463], [12.715, 6.522, 14.4], [3.924, 6.822, 8.848], [11.804, 9.788, 11.189], [5.974, 14.691, 11.562], [9.216, 1.035, 9.398], [10.698, 14.794, 12.378], [8.114, 6.439, 8.265], [13.326, 7.796, 10.58]], "In": [[8.749, 8.151, 14.117], [4.899, 0.527, 5.852], [1.797, 12.597, 12.172], [5.592, 5.435, 0.594], [0.19, 5.853, 8.08]], "Te": [[8.675, 8.816, 7.348], [8.197, 2.755, 3.378], [14.08, 0.234, 1.095], [10.941, 7.694, 0.928], [2.575, 2.086, 6.374], [7.077, 4.563, 6.741], [13.157, 11.843, 6.13], [12.926, 2.125, 14.22], [8.736, 13.789, 10.934], [5.444, 11.516, 6.884], [8.214, 11.145, 13.567], [3.968, 10.283, 3.511], [7.896, 7.391, 3.504], [8.565, 5.366, 13.278], [10.487, 2.206, 11.547], [2.449, 12.879, 3.853], [12.972, 9.887, 2.203], [7.777, 3.737, 0.335], [11.664, 0.331, 8.15], [4.825, 12.251, 0.416], [1.248, 11.607, 14.751], [4.734, 0.885, 13.556], [4.673, 12.292, 11.197], [11.918, 5.867, 11.93], [5.761, 1.345, 9.525], [4.91, 14.144, 3.385], [9.593, 8.452, 11.296], [0.115, 7.517, 14.449], [2.062, 8.593, 2.442], [1.657, 0.369, 0.388], [4.104, 13.698, 7.832], [1.756, 5.599, 5.751], [4.586, 5.114, 3.254], [6.358, 6.721, 10.256], [13.23, 14.214, 12.079], [4.217, 4.062, 8.401], [12.117, 4.369, 0.747], [4.849, 7.513, 6.405], [4.714, 2.197, 2.782], [1.448, 14.832, 10.54], [8.145, 14.851, 0.677], [13.855, 3.421, 8.85], [1.113, 0.534, 4.493], [3.466, 5.037, 13.903], [8.795, 12.547, 6.647], [0.262, 3.06, 13.122], [1.105, 9.665, 6.658], [11.173, 4.199, 5.497], [3.628, 9.517, 10.163], [11.377, 11.433, 9.237], [8.238, 11.016, 2.875], [12.275, 10.533, 13.609], [10.676, 14.177, 14.916], [2.555, 3.276, 10.486], [1.032, 4.217, 2.009], [13.571, 6.995, 3.82], [10.719, 14.833, 3.98], [10.046, 7.72, 5.209], [0.387, 10.464, 10.887], [14.154, 12.155, 3.554], [6.186, 8.216, 0.543], [10.88, 11.851, 2.834], [0.785, 6.569, 10.779], [4.598, 8.557, 13.182], [6.446, 9.505, 9.874], [13.326, 2.594, 4.972], [9.788, 4.819, 9.473], [7.676, 1.268, 5.867], [0.299, 13.367, 8.486], [6.796, 3.372, 11.228], [12.851, 7.484, 7.932]]}}, "run_times": ["melt and quench on a learned NEP in LAMMPS, and an anneal on PET-MAD-S 1.6, 6 runs (98 to 102 atoms): 748 to 1,162 s each on 4 vCPUs (AMD EPYC).", "r²SCAN+rVV10 relaxation in VASP, 6 runs (98 to 102 atoms): 801 to 3,807 s each on 16 vCPUs (AMD EPYC, Intel Xeon).", "r²SCAN response to a field in VASP, 2 runs (98 atoms): 4,882 to 5,656 s each on 16 vCPUs (AMD EPYC).", "r²SCAN+rVV10 force constants in VASP, 2 runs (98 atoms): 696 to 934 s each on 16 vCPUs (AMD EPYC).", "r²SCAN+rVV10 elastic constants in VASP, 6 runs (98 to 102 atoms): 880 to 1,530 s each on 16 vCPUs (AMD EPYC, Intel Xeon).", "HSE06 levels in VASP, 4 runs (98 to 102 atoms): 176 to 241 s each on 16 vCPUs (AMD EPYC).", "r²SCAN optical spectrum in VASP, 4 runs (98 to 102 atoms): 545 to 875 s each on 16 vCPUs (AMD EPYC).", "r²SCAN response to a field in VASP, with no result, 2 runs: 118 to 10,289 s each on 16 vCPUs (AMD EPYC)."]}